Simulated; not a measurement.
{"formula": "Ca5Al2Sb6", "space_group": "Pbam", "property": "Seebeck coefficient against doping and temperature", "of": {"carriers": "electrons"}, "method": {"name": "Boltzmann equation at a constant relaxation time, on r²SCAN's bands with spin–orbit coupling and without rVV10", "program": "The DFT code and BoltzTraP2 26.3.1", "known_error": "In our tests on 18 doped crystals with gaps under 1 eV in r²SCAN, it missed 76 measured coefficients by 24 μV/K in the median, and nine in ten by under 100. Our checks add no k-points between the lines that a note describes, so a value can occasionally be off by several times what they show, above all where many bands cross near an edge, as in a supercell."}, "notes": ["Each mass is that of one parabolic band with as many electrons and the same conductivity or Seebeck coefficient. Those are of the electrons alone, and count the undoped crystal's own among them.", "While one sign of carrier conducts, the coefficient depends on how the relaxation time changes with energy, and not on its length. The second set of values has scattering in proportion to the density of states, which in doped crystals missed measurements by more, nearly always falling short, and sometimes had the wrong sign.", "The highest power factor is sought among the dopings of 10¹⁷ to 10²¹ per cm³ that give the coefficient the carriers' own sign, and leave the Fermi level within 0.5 eV of the gap.", "Doping only moves the Fermi level in the static crystal's bands, which is crude at 10²¹ per cm³. Phonon drag and polarons are left out, and whether the crystal can be so doped or so heated isn't calculated."], "caution": "Some of these results are doubtful; see the notes after them.", "values": {"net_doping_per_cm3": [1e+18, 1e+19, 1e+20, 1e+21], "seebeck_coefficient_microvolt_per_K": {"300 K": [-478, -285, -104, -12], "600 K": [-55, -277, -165, -32], "900 K": [24, -43, -184, -54]}, "seebeck_coefficient_with_scattering_by_density_of_states_microvolt_per_K": {"300 K": [-427, -237, -75, 34], "600 K": [-98, -253, -122, 34], "900 K": [15, -42, -139, 9]}, "seebeck_coefficient_by_axis_microvolt_per_K": {"a": {"300 K": [-431, -247, -128, -34], "600 K": [106, -244, -238, -79], "900 K": [79, 2, -251, -111]}, "b": {"300 K": [-482, -287, -101, -15], "600 K": [-324, -330, -158, -35], "900 K": [-229, -248, -197, -54]}, "c": {"300 K": [-476, -285, -106, -6], "600 K": [86, -226, -167, -20], "900 K": [131, 68, -165, -44]}}, "conductivity_over_relaxation_time_1e18_per_ohm_m_s": {"300 K": [0.071, 0.7, 6.2, 22], "600 K": [0.36, 0.66, 5.0, 21], "900 K": [1.6, 1.6, 4.1, 19]}, "conductivity_over_relaxation_time_by_axis_1e18_per_ohm_m_s": {"a": {"300 K": [0.0061, 0.056, 0.37, 6.4], "600 K": [0.048, 0.063, 0.47, 5.7], "900 K": [0.25, 0.24, 0.54, 5.0]}, "b": {"300 K": [0.11, 1.1, 9.9, 29], "600 K": [0.38, 0.96, 7.7, 29], "900 K": [1.4, 1.7, 5.9, 26]}, "c": {"300 K": [0.096, 0.94, 8.4, 32], "600 K": [0.66, 0.96, 6.9, 29], "900 K": [3.1, 3.0, 5.8, 25]}}, "undoped_seebeck_coefficient_microvolt_per_K": {"300 K": -50, "600 K": 1, "900 K": 32}, "undoped_seebeck_coefficient_with_scattering_by_density_of_states_microvolt_per_K": {"300 K": -162, "600 K": -50, "900 K": 21}, "undoped_seebeck_coefficient_by_axis_microvolt_per_K": {"a": {"300 K": 314, "600 K": 160, "900 K": 87}, "b": {"300 K": -504, "600 K": -304, "900 K": -226}, "c": {"300 K": 171, "600 K": 141, "900 K": 138}}, "undoped_conductivity_over_relaxation_time_1e18_per_ohm_m_s": {"300 K": 0.0057, "600 K": 0.36, "900 K": 1.6}, "undoped_conductivity_over_relaxation_time_by_axis_1e18_per_ohm_m_s": {"a": {"300 K": 0.00089, "600 K": 0.05, "900 K": 0.25}, "b": {"300 K": 0.0058, "600 K": 0.34, "900 K": 1.4}, "c": {"300 K": 0.01, "600 K": 0.68, "900 K": 3.2}}, "undoped_carriers_of_each_sign_per_cm3": {"300 K": 4.4e+16, "600 K": 3.3e+18, "900 K": 1.8e+19}, "fermi_level_above_the_conduction_band_bottom_eV": {"300 K": [-0.08, -0.02, 0.07, 0.31], "600 K": [-0.15, -0.09, 0.04, 0.29], "900 K": [-0.16, -0.14, -0.01, 0.26]}, "conductivity_mass_in_electron_masses": {"300 K": [0.4, 0.4, 0.45, 1.3], "600 K": [0.5, 0.51, 0.56, 1.3], "900 K": [0.68, 0.68, 0.73, 1.5]}, "seebeck_mass_in_electron_masses": {"300 K": [0.9, 0.9, 0.81, 0.41], "600 K": [0.8, 0.8, 0.76, 0.54], "900 K": [0.77, 0.77, 0.75, 0.62]}, "highest_power_factor_over_relaxation_time_1e10_W_per_m_K2_s": {"300 K": 8.0, "600 K": 14, "900 K": 16}, "doping_at_that_power_factor_per_cm3": {"300 K": 4e+19, "600 K": 9e+19, "900 K": 2e+20}, "seebeck_coefficient_at_that_power_factor_microvolt_per_K": {"300 K": -164, "600 K": -174, "900 K": -154}, "gap_of_these_bands_eV": 0.33}, "structure": {"cell": {"a": 12.033, "b": 14.018, "c": 4.456}, "sites": [["Ca", "2a", 0, 0, 0], ["Ca", "4g", 0.0922, 0.2477, 0], ["Ca", "4g", 0.1742, 0.513, 0], ["Al", "4h", 0.169, 0.7117, 0.5], ["Sb", "4g", 0.1612, 0.8212, 0], ["Sb", "4h", 0.0241, 0.4002, 0.5], ["Sb", "4h", 0.1562, 0.0939, 0.5]], "relaxed_in": "r²SCAN+rVV10", "starting_structure": "a calculated one from the Materials Project"}, "ground_state": {"method": "r²SCAN+rVV10", "program": "dft", "energy_above_hull_meV_per_atom": 0, "magnetic_order": "none"}, "notes_on_the_results": {"notes": ["The undoped crystal's own electrons and holes change the coefficient by 10 μV/K or more up to 10¹⁹ per cm³ at 600 K and up to 10²⁰ at 900 K, and the second set's often at heavier doping and lower temperature too. Those values, of which some even have their sign reversed, hang on the gap, and on giving electrons and holes the same relaxation time. r²SCAN usually makes a gap too narrow. HSE06 gives these bands a gap of 0.55 eV.", "The bands have a gap of 0.33 eV, against a gap of 0.39 eV without spin–orbit coupling.", "The sums count the calculated bands' states within 1.2 eV of the band edges, with BoltzTraP2's limit on the Fermi function's argument (fd._FD_XMAX) set to 60. For the second set, our script finds the mean squared velocity at each energy in bins of 0.005 meV, on up to eight randomly shifted k-meshes.", "BoltzTraP2 interpolated the bands from 308 k-points that symmetry leaves distinct, and misses further points near the edges by about 1 meV. The crystal's lattice planes lie up to 14.0 Å apart, so each k-point near a band edge was put on a line of 12 across the zone, at right angles to those planes. As a check, the sums were repeated with lines of half as many, and with a Fourier series that is smoother from one line to the next, each time with other random shifts. That changes the given tables of Seebeck coefficients and conductivities by 2% or less, with a coefficient's size taken as at least 86 μV/K and at most 500.", "The undoped values hang on the gap, and the coefficient above all on the assumption that electrons and holes have the same relaxation time. At 600 K the two sets disagree even in its sign, so the bands alone don't settle it. At 300 K they hold only for a perfect crystal, since a real one's defects can outnumber so few carriers.", "The values without an axis are for grains of all orientations side by side. It can conduct under 5% as well along a as it does at best, so the coefficient there is of little use, and a few carriers of the other sign can set it.", "The remaining notes are on the crystal's structure and ground state.", "The ground state's band edges weren't searched for again with spin–orbit coupling, so its gap with that may be too wide.", "In r²SCAN+rVV10, a gap as narrow as this crystal's is often half the real one, or less."]}, "run_times": {"this_property": ["r²SCAN single point, 2 runs (26 atoms): 22 s (12 k-points) and 56 s (81 k-points) on 4 vCPUs (Intel Xeon).", "r²SCAN single point with band energies (26 atoms, 40 k-points, bands at 71 k-points): 4 s on one H100 GPU.", "r²SCAN single point with band energies, 2 runs (26 atoms, 40 k-points): 28 s (bands at 12 k-points) and 73 s (bands at 7 k-points) on 4 vCPUs.", "r²SCAN+SOC single point with band energies, 3 runs (26 atoms, 32 k-points): from 51 s (bands at 20 k-points) to 3.1 min (bands at 106 k-points) on 16 vCPUs (AMD EPYC), summing to 6.5 min.", "r²SCAN+SOC single point with band energies (26 atoms, 32 k-points, bands at 138 k-points): 5.9 min on 16 vCPUs (Intel Xeon).", "BoltzTraP2, band interpolation and Boltzmann transport, 3 runs (26 atoms, 18 bands): from 9 s (308 irreducible k-points) to 11 s (260 irreducible k-points) on 4 vCPUs (Intel Xeon), summing to 30 s.", "Together these used 3.6 vCPU-hours and 4 s of an H100."]}}